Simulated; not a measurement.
{"formula": "CsMnRhCl6", "space_group": "P312", "property": "magnetic ground state among collinear orders", "method": {"name": "r²SCAN+U+rVV10 (U = 1.7 eV on Mn)", "program": "dft", "known_error": "On oxides and halides with a U in our tests, it told rightly whether a magnet has a net moment or is an antiferromagnet in 158 of 184, missed measured ordered moments by 0.3 μB on average, and gave an order to 10 of 11 that really have none. Its competing phases and elements may have used any of our builds. Put on one zero, their energies agreed within 0.13 meV per atom in nine of ten, but about one magnetic run in fifty ended in another state."}, "notes": ["The moments are spins alone, and a site's is that within a sphere whose radius is about 0.4 of its atom's shortest bond.", "In our tests on five chlorides and bromides, the gap in r²SCAN with a U was up to 1.5 eV too narrow."], "caution": "Some of these results are doubtful; see the notes after them.", "values": {"magnetic_order": "ferromagnetic", "kind_of_order_is_decided_in_this_method": false, "net_moment_μB_per_formula_unit": 5.0, "magnetisation_T": 0.22, "site_moments_μB": {"Mn": 4.49}, "list_of_orders": [{"order": "spins opposed in none of the Mn–Mn pairs at 6.30 Å and all at 7.81 Å", "energy_meV_per_magnetic_atom": 0.0}, {"order": "parallel spins", "energy_meV_per_magnetic_atom": 0}, {"order": "spins opposed in 2/3 of the Mn–Mn pairs at 6.30 Å and all at 7.81 Å", "energy_meV_per_magnetic_atom": 0.1}, {"order": "spins opposed in 2/3 of the Mn–Mn pairs at 6.30 Å and none at 7.81 Å", "energy_meV_per_magnetic_atom": 0.1}]}, "structure": {"cell": {"a": 6.302, "c": 7.81}, "sites": [["Cs", "1a", 0, 0, 0], ["Mn", "1d", "1/3", "2/3", 0.5], ["Rh", "1f", "2/3", "1/3", 0.5], ["Cl", "6l", 0.3716, 0.0219, 0.6749]], "relaxed_in": "r²SCAN+U+rVV10 (U = 1.7 eV on Mn)", "starting_structure": "a calculated one from the Alexandria database"}, "ground_state": {"method": "r²SCAN+U+rVV10", "program": "dft", "energy_above_hull_meV_per_atom": 50}, "notes_on_the_results": {"notes": ["By their coarse meshes of k-points, the list's energies can be several meV off.", "The lowest orders that were compared lie within 1 meV per magnetic atom of each other, so in this method the crystal would order only below about 10 K, if at all, unless other pairs of spins couple more strongly.", "The magnetic order is undecided, since the lowest states are too close to rank with confidence. One of them has opposed spins and no net moment, and the values are for another.", "This is the lowest state found from four collinear starts. The list's distances and energies, per Mn, are from rougher runs with fewer k-points, on the structure relaxed from parallel spins. With the full k-points, and relaxed only where that promised a gain, the best other state lies within 0.1 meV per Mn of it."]}}